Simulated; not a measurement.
{"formula": "In2Se3", "space_group": "Cc", "property": "point defect", "of": {"defect": "Fe on In's site", "site": ["In", "4a", 0.0281, 0.2558, 0.5036]}, "method": {"name": "r²SCAN+rVV10 supercell at one k-point, searched from several starting structures in PBEsol, corrected for its size, and set against HSE06's band edges", "program": "VASP 6.6.1, with our DFT code for the band edges and the permittivity, and pydefect 0.10.1 for the correction", "known_error": "Twenty-nine levels of Ti to Cu, nearly all in tetrahedral semiconductors, were 0.2 eV from measured ones on average, but both in gaps of over 3.5 eV were 0.8 too high; formation energies were 0.5 eV off for Schottky and Frenkel pairs, nearly all in halides, and a like calculation of neutral oxygen vacancies was 0.8 eV off."}, "notes": ["Charges from +3 to −3 were calculated, in a supercell of 50 atoms whose images lie 11.6 Å apart. There, at one mean-value k-point, away from Γ, VASP relaxed 38 defect structures with PBEsol, and then, with r²SCAN+rVV10, the best at each charge that the defect held. A relaxation stops, often at its first step in the second functional, once it is predicted to gain under 4 meV more in the first or 8 meV in the second, and that gain is counted. One that runs out of steps may have up to 50 meV left. The size correction (after Kumagai and Oba) uses a static permittivity of 9.7 to 13.5 by axis. Of two sites it is on the one that is lowest at a charge of −1, by 0.05 eV in PBEsol. Its other charges were started only there, and on another site its levels may differ.", "Where Fe has a partly filled d or f shell, its levels are less sure, since r²SCAN misplaces such a shell."], "caution": "Some of these results are doubtful; see the notes after them.", "values": {"host_band_gap_eV": 1.48, "stable_charges": [0, -1], "transition_levels": [{"charges": "0/-1", "above_valence_band_eV": 1.08, "below_conduction_band_eV": 0.4}], "formation_energy_with_fermi_level_at_valence_band_top_eV": {"+2": 1.33, "+1": 0.78, "0": 0.46, "-1": 1.54, "-2": 3.85}, "formation_energy_with_fermi_level_in_mid_gap_eV": 0.46, "growth_for_these_energies": {"favours_the_defect": "most", "chemical_potentials_from_elements_at_0_K_eV": {"Fe": -0.67, "In": -1.4}, "in_equilibrium_with": ["solid Fe₄Se₅ from our own calculations", "solid FeSe₂ from the Materials Project"]}, "unpaired_electrons": {"0": 5, "-1": 4}, "capture_of_a_carrier": {"charge_before": -1, "captures": "hole", "zero_phonon_line_eV": 1.08, "relaxation_energy_eV": 0.18, "mean_phonon_energy_meV": 21, "huang_rhys_factor": 8.8, "classical_barrier_to_nonradiative_capture_eV": 1.13, "emission_peak_if_radiative_eV": 0.9, "emission_width_at_300_K_eV": 0.23}}, "structure": {"cell": {"a": 7.093, "b": 12.275, "c": 7.077, "beta": 109.23}, "sites": [["In", "4a", 0, 0.0847, 0], ["In", "4a", 0.0281, 0.2558, 0.5036], ["Se", "4a", 0.1249, 0.4243, 0.3517], ["Se", "4a", 0.138, 0.2669, 0.8956], ["Se", "4a", 0.1781, 0.0801, 0.3912]], "relaxed_in": "r²SCAN+rVV10", "starting_structure": "a calculated one from the Alexandria database"}, "ground_state": {"method": "r²SCAN+rVV10", "program": "our DFT code", "energy_above_hull_meV_per_atom": 9, "magnetic_order": "none"}, "repeats": [{"of": "the study of a defect", "report": ["With r²SCAN+rVV10, our DFT code recomputed the charge states that are stable or nearly so, on VASP's structures, with its own PAW files and elemental energies. The conditions of growth, the permittivity and HSE06's shift of the band edges weren't recomputed. Our DFT code's orbitals weren't examined, so VASP's runs decide which states count, and which of them move with a band edge. VASP's values are in brackets. Counting from the valence-band top, it has (0/−1) at 1.11 eV (1.08 eV). The defect's formation energy in mid-gap is 0.48 eV (0.46 eV), and its emission peaks at 0.93 eV (0.90 eV). The band is 0.23 eV wide (0.23 eV) at 300 K, but that keeps the phonons' energy from VASP's forces. The light is that of the transition that was picked from VASP's levels, and its relaxation is 0.18 eV (0.18 eV).", "VASP finds no donor level, and the states that our DFT code repeated give none."], "run_times": {"this_calculation": ["Our DFT code, r²SCAN+rVV10 single point, 4 runs (50 atoms, 1 k-point): from 53 s to 2.4 min (spin-polarised, charged cell) on 4 vCPUs (Intel Xeon), summing to 6.1 min.", "pydefect, finite-size charge corrections, 2 runs: 2 s each on 4 vCPUs (Intel Xeon).", "Our DFT code, r²SCAN+rVV10 single point with band energies, 2 runs (10 atoms, 4×4×4 k-mesh): 29 s (bands at 4 k-points) and 40 s (bands at 26 k-points) on 4 vCPUs (Intel Xeon).", "Together these used 29 vCPU-minutes."]}}], "notes_on_the_results": {"notes": ["Aligned by the mean electrostatic potential, HSE06's valence-band top lies 0.29 eV below r²SCAN+rVV10's, and its conduction-band bottom 0.19 eV above r²SCAN+rVV10's, whose gap is 1.00 eV with the supercell's settings. Unless it is said below, a deep level stays put while those edges move, so its depth changes by that edge's shift.", "No positive state was found to be stable in the gap (though the crossing (+1/0) lies only 0.32 eV inside the valence band).", "At a charge of −1, with four unpaired electrons and 92% of the atoms' spin on one Fe, it has 4 Se at 2.36 to 2.45 Å, where In had 4 Se at 2.53 to 2.64 Å. At a charge of 0, with five unpaired electrons and 83% of the atoms' spin on one Fe, it has 4 Se at 2.32 to 2.44 Å, where In had 4 Se at 2.53 to 2.64 Å.", "At a charge of −1 the defect can capture a hole from the valence-band top, which frees 1.08 eV. The atoms then move, by 2.6 amu^½ Å in mass-weighted distance, and give 0.18 eV to phonons, so the emission peaks at 0.90 eV. Of that relaxation, 0.09 eV is the correction for the cell's size, mostly for the ions' polarisation beyond it. The motion and its forces are only those within the cell. By the forces that set off that motion, the phonons' mean energy is 21 meV, and so the Huang–Rhys factor is 8.8. That makes the band 0.14 eV wide at half its height in the cold, and 0.23 eV at 300 K. The two states' parabolas cross 1.1 eV up, which is the classical barrier to capture without light. Any error in HSE06's gap passes into these energies. Stiff modes rule the phonons' mean energy, so the Huang–Rhys factor is a lower bound. This isn't the light of a transition within Fe's own d or f shells, which wasn't calculated. In our tests in GaN, this method's emission peaks were 0.15 to 0.9 eV too low.", "With the Fermi level at the valence-band top, the formation energy is 7.76 eV at a charge of −3. By these runs that charge is never stable, and in a larger cell the defect may not keep it.", "At a charge of +2 and +1, where it isn't stable, the last carriers may be the band's own, which only so small a cell holds near the defect. Only the nearest neighbours are listed, so longer bonds may be left out.", "The remaining notes are on the crystal's structure and ground state.", "The crystal lies 9 meV per atom above another structure of this formula, one built by analogy with a form of In₂S₃, in space group I4_1/amd.", "At its size, the gap in r²SCAN+rVV10 is typically 20 to 40% too narrow, by our tests, and can be under half the real one."]}, "run_times": {"this_property": ["Our DFT code, r²SCAN single point, 2 runs (10 atoms): 14 s (36 k-points) and 36 s (135 k-points) on 4 vCPUs (AMD EPYC).", "Our DFT code, r²SCAN single point with band energies, 2 runs (10 atoms, 36 k-points): 15 s (bands at 5 k-points) and 38 s (bands at 64 k-points) on 4 vCPUs (AMD EPYC).", "Our DFT code, HSE06 single point (10 atoms, 4×4×4 k-mesh): 2.8 min on 16 vCPUs (AMD EPYC).", "Our DFT code, r²SCAN single point with band energies (10 atoms, 4×4×4 k-mesh, bands at 4 k-points): 24 s on 4 vCPUs (AMD EPYC).", "Our DFT code, r²SCAN DFPT Γ-point phonons, permittivity and Born charges with their ground state (10 atoms, 100 k-points, further k-points of its own for the field's response): 2.2 min on 16 vCPUs (AMD EPYC).", "pydefect, finite-size charge corrections, 46 runs: 1 to 3 s each on 4 vCPUs (AMD EPYC), summing to 94 s.", "Its runs, timed or not, include those on the perfect crystal, and any on an element, but not those behind its hull of competing phases."]}}